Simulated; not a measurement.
{"formula": "FePt6Sn", "space_group": "P4/mmm", "property": "plasma frequency and Fermi velocity", "method": {"name": "r²SCAN", "program": "The DFT code and BoltzTraP2 26.3.1", "known_error": "In our tests on 28 metals, its plasma frequencies missed the measured ones by 13% in the median and were mostly too high, most of all in the magnets Fe and FeSn, at 1.7 and 2.6 times the measured."}, "notes": ["BoltzTraP2 interpolated the bands from 978 irreducible k-points. The sums over the Fermi surface are at 300 K, without spin–orbit coupling, averaged over magnetic domains. The plasma frequency is Drude's, unscreened. All electrons are taken to have one mean free path λ, which isn't calculated. Correlations that make electrons heavier are left out.", "These are the figures of the magnetic order that is given, and can change much with that order.", "The remaining notes are on the crystal's structure and ground state.", "r²SCAN puts the magnetic metals Cr, Fe and Co too low in energy beside many of their compounds, so one that has been made can seem unstable, most of all where that element is among its competing phases.", "r²SCAN can give a metal moments that are too large, or that the real one lacks, and can choose the wrong order."], "structure": {"cell": {"a": 3.948, "c": 7.952}, "sites": [["Fe", "1a", 0, 0, 0], ["Pt", "1c", 0.5, 0.5, 0], ["Pt", "1d", 0.5, 0.5, 0.5], ["Pt", "4i", 0, 0.5, 0.2387], ["Sn", "1b", 0, 0, 0.5]], "relaxed_in": "r²SCAN", "starting_structure": "a calculated one from the Alexandria database"}, "values": {"plasma_frequency_eV": 2.99, "rms_fermi_velocity_1e5_m_per_s": 3.3, "resistivity_times_mean_free_path_1e-16_ohm_m2": 19.7, "lowest_plasma_frequency_eV": 2.88, "highest_plasma_frequency_eV": 3.04, "resistivity_times_mean_free_path_along_best_axis_1e-16_ohm_m2": 18.9, "resistivity_times_mean_free_path_along_worst_axis_1e-16_ohm_m2": 21.6}, "ground_state": {"method": "r²SCAN", "program": "dft", "energy_above_hull_meV_per_atom": 8, "magnetic_order": "antiferromagnetic"}, "notes_on_the_results": {"notes": ["The plasma frequency is 3.04 eV in the ab plane and 2.88 along c, with a root mean square of 2.99. On their own k-mesh, these sums have 0.49 states per eV and atom at the Fermi level.", "The resistivity times λ is 18.9 × 10⁻¹⁶ Ω m² in the ab plane and 21.6 along c, with a harmonic mean of 19.7."]}, "run_times": {"this_property": ["r²SCAN single point with band energies, 10 runs (16 atoms, 350 k-points, spin-polarised): from 25 s (bands at 63 k-points) to 96 s (bands at 320 k-points) on 16 vCPUs, summing to 11 min.", "BoltzTraP2, band interpolation and Boltzmann transport, 4 runs (16 atoms, 18 bands): from 5 s (63 irreducible k-points) to 9 s (978 irreducible k-points) on 4 vCPUs (AMD EPYC), summing to 26 s.", "Together these used 3.0 vCPU-hours."]}}